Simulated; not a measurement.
{"formula": "Ni2TaAl", "space_group": "Fm-3m", "property": "relaxed structure and ground state", "method": {"name": "rev-vdW-DF2", "program": "VASP 6.6.1", "in_general": "The crystal is relaxed with density functional theory in VASP, a plane-wave PAW code, using rev-vdW-DF2, a nonlocal van der Waals functional, with spin. DFT starts from a learned potential's guess (PET-MAD or PET-OMat) where that lies near the starting structure, and from the starting structure too where the guess goes far. A few collinear magnetic orders are tried wherever a moment survives, and the relaxation keeps the starting symmetry unless such an order lowers it. All this is at 0 K, for perfectly ordered crystals, without zero-point energy, spin–orbit coupling or a Hubbard U. VASP gives the energies, forces and stresses, and our own optimiser moves the atoms and the cell, with the stress corrected for the finite cutoff."}, "values": {"volume_Å3_per_atom": 13.19, "density_g_per_cm3": 10.24, "formation_energy_eV_per_atom": -0.471, "band_gap_eV": 0.0, "magnetic_order": "none"}, "structure": {"cell": {"a": 5.954}, "sites": [["Ni", "8c", 0.25, 0.25, 0.25], ["Ta", "4a", 0, 0, 0], ["Al", "4b", 0.5, 0.5, 0.5]], "relaxed_in": "rev-vdW-DF2", "starting_structure": "a calculated one from the Materials Project", "before_relaxation": {"space_group": "Fm-3m", "cell": {"a": 5.935}, "sites": [["Ni", "8c", 0.25, 0.25, 0.25], ["Ta", "4a", 0, 0, 0], ["Al", "4b", 0.5, 0.5, 0.5]]}}, "notes_on_the_results": {"notes": ["Relaxed Ni₂TaAl: space group Fm-3m, 4 atoms in the primitive cell, 13.19 Å³ per atom, 10.24 g/cm³", "Neighbours: Ni has 4 Al at 2.58 Å, 4 Ta at 2.58 Å and 6 Ni at 2.98 Å. Ta has 8 Ni at 2.58 Å and 6 Al at 2.98 Å. Al has 8 Ni at 2.58 Å and 6 Ta at 2.98 Å.", "Formation energy: −0.471 eV per atom, from ferromagnetic fcc Ni (space group Fm-3m), bcc Ta (space group Im-3m) and fcc Al (space group Fm-3m).", "Magnetism: no moments. No lower state came from starting with parallel spins.", "Band gap (rev-vdW-DF2): none, so it is a metal. The density of states at the Fermi level, averaged over about 0.1 eV, is 0.54 per eV per atom."]}, "run_times": {"this_calculation": ["VASP, rev-vdW-DF2 single point, 4 runs (4 atoms, light settings): from 23 s (432 k-points) to 40 s (432 k-points, spin-polarised) on 16 vCPUs, summing to 2.1 min.", "The learned potential PET-OMat, finite-difference Hessian to precondition DFT's relaxation, 2 runs (4 atoms): 9 s each on 4 vCPUs (Intel Xeon).", "VASP, rev-vdW-DF2 relaxation, 2 runs (4 atoms): 1.9 min (7×7×7 k-mesh, 7 steps) and 5.1 min (13×13×13 k-mesh, 9 steps) on 16 vCPUs.", "VASP, rev-vdW-DF2 single point with band energies (4 atoms, 1,024 k-points, bands at 83 k-points): 46 s on 16 vCPUs (Intel Xeon).", "Together these used 2.6 vCPU-hours."]}}